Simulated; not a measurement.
{"formula": "CuAlTeS", "space_group": "Cc", "property": "point defect", "of": {"defect": "S vacancy"}, "method": {"name": "r²SCAN supercell at one k-point, searched from several starting structures in PBEsol, corrected for its size, and set against HSE06's band edges", "program": "VASP 6.6.1, with our DFT code for the band edges and the permittivity, and pydefect 0.10.1 for the correction", "known_error": "Seven anion vacancies' levels were 0.6 eV from measured ones on average; formation energies were 0.5 eV off for Schottky and Frenkel pairs, nearly all in halides, and a like calculation of neutral oxygen vacancies was 0.8 eV off."}, "notes": ["Charges from +2 to −2 were calculated, in a supercell of 48 atoms whose images lie 10.5 Å apart. There, at one mean-value k-point, away from Γ, VASP relaxed 14 defect structures with PBEsol, and then, with r²SCAN, the best at each charge that the defect held. A relaxation stops, often at its first step in the second functional, once it is predicted to gain under 4 meV more in the first or 8 meV in the second, and that gain is counted. One that runs out of steps may have up to 50 meV left. The size correction (after Kumagai and Oba) uses a static permittivity of 9.3 to 9.8 by axis.", "The remaining notes are on the crystal's structure and ground state.", "r²SCAN puts Cu's and Ag's filled d levels too high, so such a compound's gap is typically 0.6 to 1.1 eV too narrow, and can close."], "caution": "Some of these results are doubtful; see the notes after them.", "values": {"host_band_gap_eV": 2.48, "stable_charges": [2, 0, -1, -2], "transition_levels": [{"charges": "+2/0", "above_valence_band_eV": 0.13, "below_conduction_band_eV": 2.35}, {"charges": "0/-1", "above_valence_band_eV": 1.42, "below_conduction_band_eV": 1.07}, {"charges": "-1/-2", "above_valence_band_eV": 1.98, "below_conduction_band_eV": 0.5}], "formation_energy_with_fermi_level_at_valence_band_top_eV": {"+2": 1.69, "0": 1.94, "-1": 3.36, "-2": 5.34}, "formation_energy_with_fermi_level_in_mid_gap_eV": 1.94, "growth_for_these_energies": {"favours_the_defect": "most", "chemical_potentials_from_elements_at_0_K_eV": {"S": -1.47}, "in_equilibrium_with": ["the phases into which the crystal would decompose, in its place", "elemental Cu", "solid CuAlS₂ from the Materials Project", "solid CuAl₅S₈ from the Materials Project"]}, "opposite_growth": {"chemical_potentials_from_elements_at_0_K_eV": {"S": -1.09}, "in_equilibrium_with": ["the phases into which the crystal would decompose, in its place", "elemental Te", "solid CuAlS₂ from the Materials Project", "solid CuAlTe₂ from the Materials Project"], "adds_to_formation_energy_eV": 0.38}, "unpaired_electrons": {"+2": 0, "0": 0, "-1": 1, "-2": 0}, "capture_of_a_carrier": {"charge_before": -1, "captures": "hole", "zero_phonon_line_eV": 1.42, "relaxation_energy_eV": 0.17, "mean_phonon_energy_meV": 28, "huang_rhys_factor": 6.2, "classical_barrier_to_nonradiative_capture_eV": 2.25, "emission_peak_if_radiative_eV": 1.24, "emission_width_at_300_K_eV": 0.23}}, "structure": {"cell": {"a": 8.003, "b": 8.001, "c": 6.83, "beta": 124.73}, "sites": [["Cu", "4a", 0, 0.1511, 0], ["Al", "4a", 0.0449, 0.3941, 0.4986], ["Te", "4a", 0.148, 0.121, 0.7497], ["S", "4a", 0.15, 0.3788, 0.249]], "relaxed_in": "r²SCAN", "starting_structure": "a calculated one from the Open Quantum Materials Database"}, "ground_state": {"method": "r²SCAN", "program": "our DFT code", "energy_above_hull_meV_per_atom": 45, "magnetic_order": "none"}, "notes_on_the_results": {"notes": ["Aligned by the mean electrostatic potential, HSE06's valence-band top lies 0.63 eV below r²SCAN's, and its conduction-band bottom 0.02 eV above r²SCAN's, whose gap is 1.83 eV with the supercell's settings. These values leave out spin–orbit coupling, which narrows the ground state's gap by 0.02 eV. Unless it is said below, a deep level stays put while those edges move, so its depth changes by that edge's shift.", "The level (+2/0) takes more than one electron at once (negative U), and there the charge +1 lies 1.08 eV higher.", "At a charge of +2, one Al atom nearby moves 1.0 Å away from the site, and then has 1 S at 2.20 Å and 2 Te at 2.55 Å, while one other Al atom moves 0.8 Å away from the site. At a charge of 0, one Cu atom nearby moves 1.0 Å towards the site, and then has 1 Cu at 2.40 Å, 1 Al at 2.67 Å and 2 Te at 2.68 to 2.84 Å, while one other Cu atom moves 1.0 Å towards the site. At a charge of −1, with one unpaired electron and 64% of the atoms' spin on two Cu, two Al and one Te, one Cu atom nearby moves 1.2 Å towards the site, and then has 1 Cu at 2.39 Å, 2 Al at 2.48 to 2.53 Å and 1 Te at 2.67 Å, while one other Cu atom moves 1.0 Å towards the site. At a charge of −2, one Cu atom nearby moves 1.5 Å towards the site, and then has 2 Al at 2.34 to 2.43 Å, 1 Cu at 2.39 Å and 1 Te at 2.71 Å, while one other Cu atom moves 1.2 Å towards the site.", "These energies put the crystal 45 meV per atom above its competing phases of other formulas, so it is taken as level with them, which narrows the chemical potentials' range or fixes them.", "At a charge of −1 the defect can capture a hole from the valence-band top, which frees 1.42 eV. The atoms then move, by 3.4 amu^½ Å in mass-weighted distance, and give 0.17 eV to phonons, so the emission peaks at 1.24 eV. Of that relaxation, 0.05 eV is the correction for the cell's size, mostly for the ions' polarisation beyond it. The motion and its forces are only those within the cell. By the forces that set off that motion, the phonons' mean energy is 28 meV, and so the Huang–Rhys factor is 6.2. That makes the band 0.16 eV wide at half its height in the cold, and 0.23 eV at 300 K. The two states' parabolas cross 2.3 eV up, which is the classical barrier to capture without light. Any error in HSE06's gap passes into these energies. Stiff modes rule the phonons' mean energy, so the Huang–Rhys factor is a lower bound. In our tests in GaN, this method's emission peaks were 0.15 to 0.9 eV too low.", "That near the valence-band top, and at so high a charge, (+2/0) may not lie in the gap at all, given the error of the correction for the cell's size.", "With the Fermi level at the valence-band top, the formation energy is 2.89 eV at a charge of +1. By these runs that charge is never stable.", "The level (+2/0) lies inside r²SCAN's own valence band, and would leave the gap if it moved with that edge to HSE06's. Only the nearest neighbours are listed, so longer bonds may be left out. HSE06 often makes so wide a gap too narrow, by a few tenths of an eV or, in the widest, by over 2 eV, so levels may lie further from one edge or both than is given, and one just inside the true gap may be missed. The edges' error also passes into the formation energies of charged states, and of those with a shallow or localised carrier."]}, "run_times": {"this_property": ["Our DFT code, r²SCAN single point (8 atoms, 60 k-points): 6 s on 4 vCPUs (AMD EPYC 9R45).", "Our DFT code, HSE06 single point with band energies (8 atoms, 60 k-points, bands at 2 k-points): 96 s on 16 vCPUs (Intel Xeon).", "Our DFT code, r²SCAN single point with band energies (8 atoms, 5×5×5 k-mesh, bands at 4 k-points): 8 s on 4 vCPUs (AMD EPYC 9R45).", "Our DFT code, r²SCAN DFPT Γ-point phonons, permittivity and Born charges with their ground state (8 atoms, 80 k-points, 288-point k-mesh for the density and further k-points of its own for the field's response): 86 s on 16 vCPUs (AMD EPYC).", "pydefect, finite-size charge corrections, 16 runs: 2 to 3 s each on 4 vCPUs (AMD EPYC), summing to 38 s.", "Its runs, timed or not, include those on the perfect crystal, and any on an element, but not those behind its hull of competing phases."]}}